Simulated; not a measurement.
{"formula": "Th4GeAsS2", "space_group": "P2/m", "property": "relaxed structure and formation energy", "method": {"name": "r²SCAN+rVV10", "program": "our DFT code"}, "notes": ["A learned potential took the relaxation's first steps, and DFT finished it. No distortion of lower symmetry was looked for, except any that an order of spins or orbitals brings, so the crystal may be unstable against one.", "The values with spin–orbit coupling rest on a further run, with no atom moved. All the others leave it out. In our tests on ThN and ThTe, the coupling raised the formation energy by 0.01 eV per atom in our DFT code, but by 0.06 and 0.03 in VASP.", "The hull is built from a list of measured and predicted phases of these elements, in the same method. Most of those were relaxed by a learned potential and then loosely by DFT, which in a few left the potential's cell as it was.", "In our tests the cohesive energies of Th to Cm missed by up to 1 eV per atom.", "The states at the Fermi level are averaged over about 0.1 eV.", "A label such as Th1 counts that element's sites, in the structure's order.", "Our list of phases has no other structure of this formula, so none was compared.", "Thorium has no stable isotope, so this crystal is radioactive."], "values": {"formation_energy_eV_per_atom": -1.679, "energy_above_hull_meV_per_atom": 3, "cohesive_energy_eV_per_atom": 6.51, "band_gap_eV": 0.0, "states_at_fermi_level_per_eV_per_atom": 0.57, "unenhanced_sommerfeld_coefficient_mJ_per_K2_per_mol_of_atoms": 1.35, "density_g_per_cm3": 9.33, "volume_Å3_per_atom": 25.37, "magnetic_order": "none", "formation_energy_with_spin_orbit_eV_per_atom": -1.673, "band_gap_with_spin_orbit_eV": 0.0, "states_at_fermi_level_with_spin_orbit_per_eV_per_atom": 0.58, "dimensions_of_bonding": 3, "is_polar": false, "nearest_neighbours_Å": {"Th–S": 2.89, "Th–Ge": 2.96, "Th–As": 2.98}, "neighbours": {"Th1": "3 S (2 at 2.90 and 1 at 2.92 Å), 1 Ge at 2.96 Å, 2 As at 2.98 Å and 3 Th (1 at 4.00 and 2 at 4.03 Å)", "Th2": "3 S (1 at 2.89 and 2 at 2.92 Å), 2 Ge at 2.96 Å and 1 As at 2.98 Å [ThS₃As, with angles of 89, 92 and 179°]", "Ge": "6 Th at 2.96 Å [octahedron]", "As": "6 Th at 2.98 Å", "S1": "6 Th (2 at 2.89 and 4 at 2.90 Å)", "S2": "6 Th at 2.92 Å"}, "lowest_mixture_of_other_formulas": [{"formula": "Th4GeAs3", "space_group": "Pm-3m", "share_of_atoms": 0.333, "formation_energy_eV_per_atom": -1.447, "structure_is_from": "Alexandria"}, {"formula": "Th3GeS2", "space_group": "Immm", "share_of_atoms": 0.333, "formation_energy_eV_per_atom": -1.707, "structure_is_by_analogy": true}, {"formula": "Th6GeS5", "space_group": "C2/m", "share_of_atoms": 0.333, "formation_energy_eV_per_atom": -1.892, "structure_is_from": "Alexandria"}], "energy_above_that_mixture_meV_per_atom": 3}, "structure": {"cell": {"a": 7.113, "b": 4.183, "c": 7.251, "beta": 109.83}, "sites": [["Th", "2m", 0.2594, 0, 0.7557], ["Th", "2n", 0.258, 0.5, 0.2503], ["Ge", "1a", 0, 0, 0], ["As", "1f", 0, 0.5, 0.5], ["S", "1e", 0.5, 0.5, 0], ["S", "1g", 0.5, 0, 0.5]], "relaxed_in": "r²SCAN+rVV10", "before_relaxation": {"source": "a calculated one from the Alexandria database", "space_group": "P2/m", "cell": {"a": 7.136, "b": 4.196, "c": 7.269, "beta": 109.88}, "sites": [["Th", "2m", 0.2595, 0, 0.7552], ["Th", "2n", 0.2589, 0.5, 0.2513], ["Ge", "1a", 0, 0, 0], ["As", "1f", 0, 0.5, 0.5], ["S", "1e", 0.5, 0.5, 0], ["S", "1g", 0.5, 0, 0.5]]}}, "notes_on_the_results": {"notes": ["Through its 2 As and 3 S, Th1 shares edges with 8 Th, and corners with 9 Th (Th–S/As–Th 90 to 180°). Through its 1 As and 3 S, Th2 shares edges with 5 Th, and corners with 10 Th (Th–S/As–Th 90 to 180°). That count leaves out Ge.", "The formation energy is relative to fcc Th, diamond Ge, grey As and orthorhombic S₈.", "No lower state came from starting with parallel or opposed spins."], "on_the_method": {"known_error": "On compounds with a large volume per atom in our tests, it missed measured formation enthalpies by 0.06 eV per atom and volumes by 1.7% on average. Its competing phases and elements may have used any of our builds. Put on one zero, their energies agreed within 0.13 meV per atom in nine of ten, but about one magnetic run in fifty ended in another state."}}, "run_times": {"relaxation_and_ground_state": ["The learned potential PET-MAD, first guess at the structure, which DFT may not use (8 atoms): 9 s on 4 vCPUs (Intel Xeon).", "Our DFT code, r²SCAN+rVV10 single point, 3 runs (8 atoms): from 8 s (150 k-points, light settings) to 12 s (48 k-points, spin-polarised) on 4 vCPUs (AMD EPYC), summing to 28 s.", "Our DFT code, r²SCAN+rVV10 single point, 9 runs: from 8 s to 29 s (both of those: 8 atoms, 150 k-points, spin-polarised, light settings) on 16 vCPUs (Intel Xeon), summing to 2.3 min.", "Our DFT code, r²SCAN+rVV10 relaxation (8 atoms, 200 k-points, 5 steps): 14 s on 16 vCPUs (Intel Xeon).", "Our DFT code, r²SCAN+rVV10 single point with band energies (8 atoms, 240 k-points, bands at 324 k-points): 20 s on 16 vCPUs (Intel Xeon).", "Our DFT code, r²SCAN+rVV10 single point with density of states (8 atoms, 96 k-points, 768-point k-mesh for the density of states): 11 s on 16 vCPUs (Intel Xeon).", "Our DFT code, r²SCAN+rVV10+SOC single point with density of states (8 atoms, 96 k-points, 768-point k-mesh for the density of states): 53 s on 16 vCPUs (Intel Xeon).", "Together these used 66 vCPU-minutes."]}}